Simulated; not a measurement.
{"formula": "Mn4C", "space_group": "Pm-3m", "property": "magnetic ground state among collinear orders", "method": {"name": "r²SCAN", "program": "dft", "known_error": "On metals of V to Ni other than oxides and halides in our tests, it told rightly whether a magnet has a net moment or is an antiferromagnet in 82 of 96, made strong magnets' net moments 14% too large on average, and gave moments to 13 of 22 that have no magnetic order. Its competing phases and elements may have used any of our builds. Put on one zero, their energies agreed within 0.13 meV per atom in nine of ten, but about one magnetic run in fifty ended in another state."}, "notes": ["The moments are spins alone, and a site's is that within a sphere whose radius is about 0.4 of its atom's shortest bond.", "A label such as Mn1 counts that element's sites, in the structure's order.", "The polarisation is averaged over about 0.1 eV.", "Moments that are too large can reverse the polarisation's sign, as they do in iron.", "In our tests r²SCAN made most magnetic metals' net moments too large, a few by over half. A weak moment can be several times too large, and even a large one may not be real.", "r²SCAN's large moments on Mn made several metals' volumes over 5% too large in our tests."], "caution": "Some of these results are doubtful; see the notes after them.", "structure": {"cell": {"a": 3.998}, "sites": [["Mn", "1a", 0, 0, 0], ["Mn", "3c", 0, 0.5, 0.5], ["C", "1b", 0.5, 0.5, 0.5]], "relaxed_in": "r²SCAN", "starting_structure": "a calculated one from the Alexandria database"}, "values": {"magnetic_order": "ferrimagnetic", "kind_of_order_is_decided_in_this_method": true, "net_moment_μB_per_formula_unit": 5.51, "magnetisation_T": 1.0, "site_moments_μB": {"Mn1": -4.33, "Mn2": 3.02, "C": -0.26}, "spin_polarisation_at_fermi_level_percent": 22, "list_of_orders": [{"order": "the ground state's order (spins opposed in all of the Mn1–Mn2 pairs at 2.78 Å, none of the Mn2–Mn2 pairs at 2.78 Å and none of the Mn1–Mn1 pairs at 3.94 Å)", "energy_meV_per_magnetic_atom": -218}, {"order": "spins opposed in 2/3 of the Mn1–Mn2 pairs at 2.78 Å, 2/3 of the Mn2–Mn2 pairs at 2.78 Å and none of the Mn1–Mn1 pairs at 3.94 Å", "energy_meV_per_magnetic_atom": -147}, {"order": "spins opposed in 1/3 of the Mn1–Mn2 pairs at 2.78 Å, 1/3 of the Mn2–Mn2 pairs at 2.78 Å and 1/3 of the Mn1–Mn1 pairs at 3.94 Å", "energy_meV_per_magnetic_atom": -138}, {"order": "parallel spins", "energy_meV_per_magnetic_atom": 0}]}, "ground_state": {"method": "r²SCAN", "program": "dft", "energy_above_hull_meV_per_atom": 0}, "notes_on_the_results": {"notes": ["By their coarse meshes of k-points, the list's energies can be several meV off.", "Spins are opposed in all of the Mn1–Mn2 pairs at 2.83 Å and in none of the Mn2–Mn2 pairs at 2.83 Å.", "This is the lowest state found from 14 collinear starts. The list's distances and energies, per Mn, are from rougher runs with fewer k-points, on the structure relaxed from parallel spins. With the two compared states relaxed and with the full k-points, this state lies 228 meV per Mn below parallel spins. The list leaves out further states, from −119 up."]}}